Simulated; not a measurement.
{"formula": "Fe2O3", "space_group": "R-3c", "property": "the elastic constants, and the bulk, shear and Young's moduli, in a hybrid", "method": {"name": "small strains in a hybrid, starting from the crystal as relaxed in r²SCANh", "program": "dft", "run_in": "r²SCANh", "as_run": ["The DFT code strained the relaxed crystal in r²SCANh. Its stresses aren't corrected for its coarse k-mesh, since we make no such correction for a magnetic insulator."], "in_general": "The crystal is strained slightly along each independent direction, in the hybrid that relaxed it and its own magnetic order. Each cell's atoms are relaxed on a coarse k-mesh, and r²SCAN's change of stress on a fine one corrects for that, except in a magnetic or correlated insulator, or where a strain nearly closes r²SCAN's gap. The moduli are Hill's means at 0 K. The DFT code relaxes the crystal and each strained cell's atoms, and gives the stresses. Our own scripts combine them and fit the constants."}, "notes": ["The DFT code strained the relaxed crystal in r²SCANh. Its stresses aren't corrected for its coarse k-mesh, since we make no such correction for a magnetic insulator."], "structure": {"cell": {"a": 5.014, "c": 13.732}, "sites": [["Fe", "12c", 0, 0, 0.1446], ["O", "18e", 0.3066, 0, 0.25]], "relaxed_in": "r²SCANh", "starting_structure": "a measured one from the Crystallography Open Database"}, "values": {"bulk_modulus_in_GPa": 223, "shear_modulus_in_GPa": 94, "Young's_modulus_in_GPa": 248}, "notes_on_the_results": {"notes": ["Elastic constants in GPa (atoms relaxed under strains of about 1%, x along a and y in the plane of a and b): C₁₁ = 374, C₁₂ = 178, C₁₃ = 147, C₃₃ = 330, C₄₄ = 89.3, C₁₄ = 15.5.", "A polycrystal, by Hill's mean: bulk modulus 223 GPa, shear modulus 94.5 GPa, Young's modulus 248 GPa, Poisson's ratio 0.31."]}, "run_times": {"this_calculation": ["r²SCANh relaxation in a fixed cell for the elastic constants, 5 runs (10 atoms, 4×4×4 k-mesh, spin-polarised): from 14 s (1 step) to 59 s (4 steps) on 16 vCPUs, summing to 3.4 min."]}}